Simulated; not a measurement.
{"formula": "NbO2", "space_group": "I4_1/a", "property": "an insulator's onset of absorption, refractive index and limiting solar efficiency", "method": {"name": "an absorption spectrum, starting from the crystal as relaxed in r²SCAN", "program": "dft", "settings": {"gap": "own", "wavelength": 589, "thickness": 500}, "run_in": "r²SCAN", "by_quantity": ["optical gap: r²SCAN with independent particles and r²SCAN's gap, where absorption reaches 1 per μm; by direct transitions alone, 0.18 eV above the indirect gap", "birefringence: r²SCAN with independent particles and r²SCAN's gap, at long wavelengths; in size", "electronic permittivity: r²SCAN with independent particles and r²SCAN's gap; a mean over directions", "refractive index: r²SCAN with independent particles and r²SCAN's gap, at long wavelengths; a mean over directions"], "in_general": "Direct transitions are summed as independent particles, usually on r²SCAN's bands, and all are moved by one shift, to the chosen method's least direct gap. Excitons, local fields, phonons and spin–orbit coupling are left out. Abbe numbers are typically a quarter too high, and absorption near the edge is often only half the measured. The DFT code gives the shifted dielectric function and the gap's transitions, from few k-points, since it interpolates by k·p theory. Our own scripts work out the absorption, indices, Kane energy and a film's limiting efficiency under NREL's ASTM G173 spectrum."}, "values": {"photon_energy_at_which_absorption_reaches_1_per_μm_in_eV": "0.89 (by direct transitions alone, 0.18 eV above the indirect gap)", "height_of_the_onset_of_absorption_above_the_band_gap_in_eV": 0.18, "Kane_energy_of_the_transition_across_the_least_direct_gap_in_eV": 0.0, "spread_of_the_onset_of_absorption_between_polarisations_in_eV": 0.01, "absorption_coefficient_at_589_nm_in_per_μm": 12.93, "limiting_solar_efficiency_of_a_film_500_nm_thick_in_%": 20.5, "refractive_index_at_589_nm": 2.99, "refractive_index_at_589_nm_if_that_lies_below_the_direct_gap": null, "long-wave_refractive_index_by_independent_particles": 3.23, "electronic_permittivity_by_independent_particles": 10.46, "birefringence_at_589_nm": 1.991, "birefringence_at_589_nm_if_that_lies_below_the_direct_gap": null, "long-wave_birefringence_by_independent_particles": 0.269, "Abbe_number": null}, "structure": {"origin_choice": 2, "cell": {"a": 13.728, "c": 5.99}, "sites": [["Nb", "16f", 0.114, 0.1244, 0.4737], ["Nb", "16f", 0.1251, 0.3845, 0.2205], ["O", "16f", 0.0127, 0.3743, -0.0101], ["O", "16f", 0.0258, 0.3757, 0.5032], ["O", "16f", 0.125, 0.0238, 0.7486], ["O", "16f", 0.125, 0.0129, 0.2573]], "relaxed_in": "r²SCAN", "starting_structure": "a measured one from the Crystallography Open Database"}, "notes_on_the_results": {"notes": ["Optical spectrum by independent particles, in the DFT code with r²SCAN, without excitons, local fields, phonons or spin–orbit coupling. The least direct gap is the same as in r²SCAN, 0.80 eV. The band gap in r²SCAN is 0.71 eV, and without phonons nothing is absorbed between the two.", "The transition across r²SCAN's least direct gap, at Γ, is forbidden or nearly so: its Kane energy 2|p|²/m is under 0.01 eV. No transition at that point up to 3.0 eV higher has a mean Kane energy of 1 eV.", "Averaged over polarisations, absorption reaches 1 per μm (10⁴ cm⁻¹) at 0.89 eV, which is 0.18 eV above the band gap of 0.71 eV, and 10 per μm at 1.02 eV. At 589 nm (2.10 eV) it is 13 per μm.", "The polarisations' onsets lie close together: their spread, from where one reaches 1 per μm to where all do, is 0.01 eV.", "Up to 8 eV, the mean ε₂ has peaks of 8.9 at 1.1 eV, 6.8 at 3.9 eV and 7.3 at 5.8 eV.", "With the ions held, the mean permittivity is 10.46 in the static limit, for a long-wave index of 3.23 and a birefringence of 0.269. At 589 nm the mean refractive index is 2.99 (2.18 across c and 4.17 along c), with a birefringence of 1.991. That photon's energy lies above the direct gap, so the index there is the real part of a complex one, and can change fast with the wavelength. The mean index rises by 0.1107 from 656 to 486 nm, for an Abbe number of 17.9, which doesn't count, since the crystal absorbs at or near those wavelengths.", "Sunlight (AM1.5G) offers 60.4 mA/cm² above the band gap of 0.71 eV, of which a film 500 nm thick on a mirror, with no reflection at its front, absorbs 52.2 by direct transitions. With only the radiative loss of a perfect absorber with that gap, the film's efficiency would be 20.5%."]}, "run_times": {"this_calculation": ["r²SCAN single point with independent-particle optics, 2 runs (48 atoms, 81 k-points): 29 s (1 k-point for the optics, 139 empty bands) and 17 min (208 empty bands) on 16 vCPUs (AMD EPYC)."]}}